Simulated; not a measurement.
{"formula": "BaMgAg2Zn", "space_group": "Imm2", "property": "Bader charges", "method": {"name": "r²SCAN, with Bader's analysis of the density", "program": "our DFT code", "known_error": "In our tests on over 100 crystals, our DFT code's and VASP's mean charges of an element differed by 0.01 e in the median, and by about 0.3 e at most, in perchlorates, where our DFT code's match a calculation with all the electrons."}, "notes": ["Sites are numbered by element in the order of the structure's list, and are given only where an element's atoms differ by 0.05 e or more.", "A Bader charge is not an oxidation state: in a salt it's usually smaller, and in an alloy it also counts how the atoms share the space.", "Our own script averages the atoms' charges, and gives any maximum of the density on a bond between two like atoms of a non-metal or metalloid to those atoms.", "Electrons between the atoms, as in an electride, count as an atom's unless the density has a maximum there."], "structure": {"cell": {"a": 4.373, "b": 4.523, "c": 12.462}, "sites": [["Ba", "2a", 0, 0, 0], ["Mg", "2b", 0, 0.5, 0.2515], ["Ag", "2a", 0, 0, 0.6088], ["Ag", "2b", 0, 0.5, 0.7563], ["Zn", "2a", 0, 0, 0.3848]], "relaxed_in": "r²SCAN", "starting_structure": "a calculated one from the Alexandria database"}, "values": {"mean_charges_e": {"Ba": 1.21, "Mg": 1.33, "Ag": -0.9, "Zn": -0.74}, "charges_of_unlike_sites_e": {"Ag1": -1.04, "Ag2": -0.76}, "mean_basin_volumes_Å3": {"Ba": 28.0, "Mg": 9.6, "Ag": 29.8, "Zn": 26.2}}, "ground_state": {"method": "r²SCAN", "program": "our DFT code", "energy_above_hull_meV_per_atom": 67, "magnetic_order": "none"}, "run_times": {"this_property": ["Our DFT code, r²SCAN single point with Bader charges (5 atoms, 768 k-points): 32 s on 4 vCPUs (AMD EPYC)."]}}